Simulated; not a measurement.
{"formula": "Ba4As2O", "space_group": "I4/mmm", "property": "vacancy", "of": {"defect": "O vacancy", "charge": 0}, "method": {"name": "r²SCAN+rVV10 supercell, relaxed in a fixed cell", "program": "dft", "known_error": "In 25 pure metals the vacancy's energy was 0.3 eV from the measured one on average and up to 1.1 eV off, and O's in twelve oxides 0.8 eV and up to 1.9; no alloy or metallic compound was checked, and of magnetic compounds only two oxides, whose O vacancies were 0.3 and 0.9 eV too high."}, "notes": ["It is in a supercell of 63 atoms that repeats every 13.9 Å.", "In the compound the chemical potential of O is at most its element's, and wherever it is lower, the vacancy costs less by as much.", "This functional tends to spread electrons that may really be localised, with a distortion and a deep level, and no starting structure was made to localise a single one.", "Only the neutral defect was calculated, though in a crystal with a gap a charged one may cost less."], "caution": "Some of these results are doubtful; see the notes after them.", "structure": {"cell": {"a": 5.135, "c": 17.232}, "sites": [["Ba", "4c", 0, 0.5, 0], ["Ba", "4e", 0, 0, 0.1751], ["As", "4e", 0, 0, 0.3641], ["O", "2a", 0, 0, 0]], "relaxed_in": "r²SCAN+rVV10", "starting_structure": "a calculated one from the Materials Project"}, "values": {"formation_energy_with_its_atom_put_in_its_element_eV": 6.02, "the_same_with_no_atom_moved_eV": 6.28, "element_as": "O₂ molecules", "change_of_net_moment_muB": null}, "ground_state": {"method": "r²SCAN+rVV10", "program": "dft", "energy_above_hull_meV_per_atom": 0, "magnetic_order": "none"}, "notes_on_the_results": {"notes": ["Relaxing moves the nearest atoms: 6 Ba by 0.03 to 0.19 Å outwards.", "It has no moment. A state with 1.7 μB lies 0.32 eV lower in this cell. It was set aside, since it lies higher once each has its estimated correction for band filling. That estimate is rough for such a vacancy, so its moment is unsure. The crystal's gap in r²SCAN+rVV10 is 0.93 eV, and the vacancy leaves 2.0 electrons in the conduction band or near it. Electrons or holes crowd the band of so small a cell, and an estimate of that, 0.59 eV, has been taken off the energy. Even so, the vacancy's energy can lie 0.5 eV from a lone one's.", "A learned potential (PET-OMat) gave DFT its first guess. It finds the crystal itself ready to distort, which may be its own error, so it didn't look for other minima, and one may be lower.", "The remaining notes are on the crystal's structure and ground state.", "At its size, the gap in r²SCAN+rVV10 is typically 20 to 40% too narrow, by our tests, and can be under half the real one."]}, "run_times": {"this_property": ["The learned potential PET-OMat, relaxations of a supercell with a vacancy (62 atoms, 1 defect position): 31 s on 16 vCPUs (Intel Xeon).", "r²SCAN+rVV10 relaxation in a fixed cell, 3 runs (2×2×2 k-mesh): from 25 s (62 atoms, 5 steps) to 65 s (62 atoms, spin-polarised, 7 steps) on 16 vCPUs (AMD EPYC), summing to 2.0 min.", "r²SCAN+rVV10 single point, 4 runs (62 atoms): from 23 s (2×2×2 k-mesh) to 34 s (2×2×2 k-mesh, spin-polarised) on 16 vCPUs (AMD EPYC), summing to 1.9 min.", "r²SCAN+rVV10 single point, 2 runs (7 atoms): 7 s (72 k-points) and 10 s (243 k-points) on 4 vCPUs (AMD EPYC).", "Together these used 72 vCPU-minutes.", "Its runs, timed or not, include those on the perfect crystal, but not any shared ones behind its element's energy."]}}